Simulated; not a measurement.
{"material": "amorphous Al₀.₉Zr₀.₁O₁.₁₃N₀.₂₈ on GaN", "family": "amorphous insulators on GaN and silicon carbide", "design": {"channel": "GaN", "host": "Al", "guest": "Zr", "share": 0.1, "nitrogen": 0.2}, "what": "one periodic stack of amorphous Al₀.₉Zr₀.₁O₁.₁₃N₀.₂₈ and GaN(0001), with two interfaces", "formula": "Al49Ga120Zr5H18N137O67", "method": "Quenched from the melt with the learned potential PET-MAD, and partly relaxed in r²SCAN with the channel's inner planes held. The barriers use this stack's line-up, HSE06 edges for the channel, and dielectric-dependent PBE0 edges for the vibrating glass. The channel is two mirrored halves, whose backs are capped with hydrogen and face each other across a gap.", "check_against_measurements": {"summary": "Barriers for holes were compared with 18 photoemission values from three groups, mostly of simple oxides on GaN. A change of insulator within one group's values was 0.63 eV off, against 1.03 eV for predicting no change, but among the metal oxides alone it was hardly better than predicting no change. Barriers for electrons failed the same check (1.6 eV off, no better than no change), and oxynitrides, the interface's own dipole and the other properties are unchecked.", "properties": {"barrier for holes": {"bar": "missed, with an error in a change of 0.63 eV, where 0.5 was allowed and predicting no change gives 1.03", "least_change_taken_as_resolved": "0.65 eV"}}, "failed": {"barrier for electrons": "an error in a change of 1.63 eV, against a bar of 0.50 and 1.60 for predicting no change"}}, "known_limit": "Against 12 measured cases on GaN and SiC, ten of this method's conduction edges were within about 0.8 eV, as often high as low. MgO's was about 3 eV too low, and that of an oxide of Al and Ti 1.5 eV too high. So a change in the barrier for electrons between insulators was no better than predicting none.", "caveats": ["By our own rule, a cell is partly crystallised if its cations' strongest Bragg peak is over half a perfect crystal's. Glassy ones have 0.15 to 0.4 of it, and some lie between.", "The hybrid's gaps of these glasses can miss those of real films by about 2 eV either way. Silica's is 9.9 eV against a measured 8.9 (Afanas'ev and Stesmans, 2000), and MgO's barriers on GaN are 2.3 eV for holes and 0.1 for electrons, against a measured 1.2 and 2.8 (Supardan and colleagues, 2019)."], "against_photoemission": "This very pair wasn't compared. In the check's Al₂O₃ on GaN, the insulator's conduction edge over the channel's valence edge is 0.13 eV above the median of 3 series of measurements (whose values span 0.8 eV), and the barrier for holes is within 0.1 eV of the median of 2 series of measurements (whose values span 0.8 eV). Nitrogen moves the valence edge, and this design may miss by another amount.", "quench_ps": 13.8, "partly_crystallised": false, "strongest_bragg_peak_of_the_cations": 0.267, "barriers_ev": {"electrons": 2.225, "holes": 0.467}, "r2scan_gap_at_one_k_point_ev": 0.952, "largest_force_left_ev_angstrom": 0.451, "structure_from_learned_potential": {"lattice_angstrom": [[9.567, 5.524, 0.0], [-9.567, 5.524, 0.0], [0.0, 0.0, 46.318]], "sites_fractional": [["Ga", 0.002, 0.5051, 0.6055], ["Ga", 0.1721, 0.8422, 0.6023], ["Ga", 0.0046, 0.0077, 0.607], ["Ga", 0.1687, 0.3424, 0.604], ["Ga", 0.3406, 0.6781, 0.6064], ["Ga", 0.3375, 0.1859, 0.6061], ["Ga", 0.504, 0.5139, 0.6074], ["Ga", 0.6705, 0.8438, 0.6031], ["Ga", 0.499, 0.0165, 0.6076], ["Ga", 0.6691, 0.341, 0.6042], ["Ga", 0.8362, 0.6711, 0.6029], ["Ga", 0.8353, 0.1719, 0.6052], ["N", 0.1699, 0.6712, 0.5925], ["N", 0.3355, 0.0151, 0.5918], ["N", 0.1675, 0.174, 0.592], ["N", 0.3342, 0.5097, 0.5913], ["N", 0.5027, 0.8478, 0.5921], ["N", 0.5059, 0.3469, 0.592], ["N", 0.6715, 0.6755, 0.5915], ["N", 0.8393, 0.008, 0.5912], ["N", 0.6681, 0.1729, 0.592], ["N", 0.8368, 0.5044, 0.5909], ["N", 0.0031, 0.8403, 0.5913], ["N", 0.0006, 0.3392, 0.5915], ["Ga", 0.1674, 0.6662, 0.5496], ["Ga", 0.3349, 0.0029, 0.5495], ["Ga", 0.1666, 0.1669, 0.5497], ["Ga", 0.3338, 0.5015, 0.5496], ["Ga", 0.4998, 0.8353, 0.5498], ["Ga", 0.5006, 0.3353, 0.5498], ["Ga", 0.6664, 0.6668, 0.5493], ["Ga", 0.8348, 0.0011, 0.5494], ["Ga", 0.6665, 0.1666, 0.5497], ["Ga", 0.8339, 0.5, 0.549], ["Ga", 0.0001, 0.8347, 0.5492], ["Ga", 0.0, 0.3338, 0.5494], ["N", 0.0, 0.5, 0.5359], ["N", 0.1667, 0.8333, 0.5359], ["N", 0.0, 0.0, 0.5359], ["N", 0.1667, 0.3333, 0.5359], ["N", 0.3333, 0.6667, 0.5359], ["N", 0.3333, 0.1667, 0.5359], ["N", 0.5, 0.5, 0.5359], ["N", 0.6667, 0.8333, 0.5359], ["N", 0.5, 0.0, 0.5359], ["N", 0.6667, 0.3333, 0.5359], ["N", 0.8333, 0.6667, 0.5359], ["N", 0.8333, 0.1667, 0.5359], ["Ga", 0.0, 0.5, 0.4936], ["Ga", 0.1667, 0.8333, 0.4936], ["Ga", 0.0, 0.0, 0.4936], ["Ga", 0.1667, 0.3333, 0.4936], ["Ga", 0.3333, 0.6667, 0.4936], ["Ga", 0.3333, 0.1667, 0.4936], ["Ga", 0.5, 0.5, 0.4936], ["Ga", 0.6667, 0.8333, 0.4936], ["Ga", 0.5, 0.0, 0.4936], ["Ga", 0.6667, 0.3333, 0.4936], ["Ga", 0.8333, 0.6667, 0.4936], ["Ga", 0.8333, 0.1667, 0.4936], ["N", 0.1667, 0.6667, 0.4798], ["N", 0.3333, 1.0, 0.4798], ["N", 0.1667, 0.1667, 0.4798], ["N", 0.3333, 0.5, 0.4798], ["N", 0.5, 0.8333, 0.4798], ["N", 0.5, 0.3333, 0.4798], ["N", 0.6667, 0.6667, 0.4798], ["N", 0.8333, 1.0, 0.4798], ["N", 0.6667, 0.1667, 0.4798], ["N", 0.8333, 0.5, 0.4798], ["N", 0.0, 0.8333, 0.4798], ["N", 1.0, 0.3333, 0.4798], ["Ga", 0.1667, 0.6667, 0.4375], ["Ga", 0.3333, 1.0, 0.4375], ["Ga", 0.1667, 0.1667, 0.4375], ["Ga", 0.3333, 0.5, 0.4375], ["Ga", 0.5, 0.8333, 0.4375], ["Ga", 0.5, 0.3333, 0.4375], ["Ga", 0.6667, 0.6667, 0.4375], ["Ga", 0.8333, 1.0, 0.4375], ["Ga", 0.6667, 0.1667, 0.4375], ["Ga", 0.8333, 0.5, 0.4375], ["Ga", 0.0, 0.8333, 0.4375], ["Ga", 1.0, 0.3333, 0.4375], ["N", 0.0, 0.5, 0.4237], ["N", 0.1667, 0.8333, 0.4237], ["N", 0.0, 0.0, 0.4237], ["N", 0.1667, 0.3333, 0.4237], ["N", 0.3333, 0.6667, 0.4237], ["N", 0.3333, 0.1667, 0.4237], ["N", 0.5, 0.5, 0.4237], ["N", 0.6667, 0.8333, 0.4237], ["N", 0.5, 0.0, 0.4237], ["N", 0.6667, 0.3333, 0.4237], ["N", 0.8333, 0.6667, 0.4237], ["N", 0.8333, 0.1667, 0.4237], ["Ga", 0.0, 0.5, 0.3815], ["Ga", 0.1667, 0.8333, 0.3815], ["Ga", 0.0, 0.0, 0.3815], ["Ga", 0.1667, 0.3333, 0.3815], ["Ga", 0.3333, 0.6667, 0.3815], ["Ga", 0.3333, 0.1667, 0.3815], ["Ga", 0.5, 0.5, 0.3815], ["Ga", 0.6667, 0.8333, 0.3815], ["Ga", 0.5, 0.0, 0.3815], ["Ga", 0.6667, 0.3333, 0.3815], ["Ga", 0.8333, 0.6667, 0.3815], ["Ga", 0.8333, 0.1667, 0.3815], ["N", 0.1667, 0.6667, 0.3676], ["N", 0.3333, 1.0, 0.3676], ["N", 0.1667, 0.1667, 0.3676], ["N", 0.3333, 0.5, 0.3676], ["N", 0.5, 0.8333, 0.3676], ["N", 0.5, 0.3333, 0.3676], ["N", 0.6667, 0.6667, 0.3676], ["N", 0.8333, 1.0, 0.3676], ["N", 0.6667, 0.1667, 0.3676], ["N", 0.8333, 0.5, 0.3676], ["N", 0.0, 0.8333, 0.3676], ["N", 1.0, 0.3333, 0.3676], ["H", 0.3333, 1.0, 0.3456], ["H", 0.1667, 0.1667, 0.3456], ["H", 0.3333, 0.5, 0.3456], ["H", 0.5, 0.8333, 0.3456], ["H", 0.6667, 0.6667, 0.3456], ["H", 0.6667, 0.1667, 0.3456], ["H", 0.8333, 0.5, 0.3456], ["H", 0.0, 0.8333, 0.3456], ["H", 1.0, 0.3333, 0.3456], ["Ga", 0.9961, 0.4969, 0.9981], ["Ga", 0.16, 0.8264, 0.9971], ["Ga", 0.0018, 0.0009, 0.0029], ["Ga", 0.1693, 0.3344, 0.9986], ["Ga", 0.3251, 0.6604, 0.0044], ["Ga", 0.3351, 0.1661, 0.9958], ["Ga", 0.4986, 0.4926, 0.9985], ["Ga", 0.6629, 0.8255, 0.0032], ["Ga", 0.4999, 0.9983, 0.0021], ["Ga", 0.6652, 0.3268, 0.9981], ["Ga", 0.8295, 0.665, 0.9993], ["Ga", 0.8329, 0.1624, 0.0017], ["N", 0.1598, 0.6654, 0.0145], ["N", 0.3283, 0.9968, 0.0108], ["N", 0.1724, 0.1695, 0.0126], ["N", 0.3335, 0.4965, 0.0142], ["N", 0.4959, 0.8292, 0.0153], ["N", 0.4965, 0.325, 0.0134], ["N", 0.664, 0.6601, 0.0149], ["N", 0.8308, 0.9947, 0.0147], ["N", 0.6676, 0.1625, 0.015], ["N", 0.8304, 0.4979, 0.0123], ["N", 0.9986, 0.8306, 0.0135], ["N", 0.0005, 0.3304, 0.0131], ["Ga", 0.1646, 0.6669, 0.0562], ["Ga", 0.3317, 0.0, 0.0549], ["Ga", 0.1694, 0.1686, 0.0555], ["Ga", 0.334, 0.4987, 0.0562], ["Ga", 0.4997, 0.8331, 0.0571], ["Ga", 0.4995, 0.3318, 0.0552], ["Ga", 0.6663, 0.6647, 0.0564], ["Ga", 0.833, 0.9997, 0.0568], ["Ga", 0.6671, 0.1672, 0.0565], ["Ga", 0.8327, 0.4995, 0.055], ["Ga", 0.9998, 0.8319, 0.0558], ["Ga", 0.0009, 0.3338, 0.0556], ["N", 0.0, 0.5, 0.0699], ["N", 0.1667, 0.8333, 0.0699], ["N", 0.0, 0.0, 0.0699], ["N", 0.1667, 0.3333, 0.0699], ["N", 0.3333, 0.6667, 0.0699], ["N", 0.3333, 0.1667, 0.0699], ["N", 0.5, 0.5, 0.0699], ["N", 0.6667, 0.8333, 0.0699], ["N", 0.5, 0.0, 0.0699], ["N", 0.6667, 0.3333, 0.0699], ["N", 0.8333, 0.6667, 0.0699], ["N", 0.8333, 0.1667, 0.0699], ["Ga", 0.0, 0.5, 0.1121], ["Ga", 0.1667, 0.8333, 0.1121], ["Ga", 0.0, 0.0, 0.1121], ["Ga", 0.1667, 0.3333, 0.1121], ["Ga", 0.3333, 0.6667, 0.1121], ["Ga", 0.3333, 0.1667, 0.1121], ["Ga", 0.5, 0.5, 0.1121], ["Ga", 0.6667, 0.8333, 0.1121], ["Ga", 0.5, 0.0, 0.1121], ["Ga", 0.6667, 0.3333, 0.1121], ["Ga", 0.8333, 0.6667, 0.1121], ["Ga", 0.8333, 0.1667, 0.1121], ["N", 0.1667, 0.6667, 0.126], ["N", 0.3333, 1.0, 0.126], ["N", 0.1667, 0.1667, 0.126], ["N", 0.3333, 0.5, 0.126], ["N", 0.5, 0.8333, 0.126], ["N", 0.5, 0.3333, 0.126], ["N", 0.6667, 0.6667, 0.126], ["N", 0.8333, 1.0, 0.126], ["N", 0.6667, 0.1667, 0.126], ["N", 0.8333, 0.5, 0.126], ["N", 0.0, 0.8333, 0.126], ["N", 1.0, 0.3333, 0.126], ["Ga", 0.1667, 0.6667, 0.1682], ["Ga", 0.3333, 1.0, 0.1682], ["Ga", 0.1667, 0.1667, 0.1682], ["Ga", 0.3333, 0.5, 0.1682], ["Ga", 0.5, 0.8333, 0.1682], ["Ga", 0.5, 0.3333, 0.1682], ["Ga", 0.6667, 0.6667, 0.1682], ["Ga", 0.8333, 1.0, 0.1682], ["Ga", 0.6667, 0.1667, 0.1682], ["Ga", 0.8333, 0.5, 0.1682], ["Ga", 0.0, 0.8333, 0.1682], ["Ga", 1.0, 0.3333, 0.1682], ["N", 0.0, 0.5, 0.182], ["N", 0.1667, 0.8333, 0.182], ["N", 0.0, 0.0, 0.182], ["N", 0.1667, 0.3333, 0.182], ["N", 0.3333, 0.6667, 0.182], ["N", 0.3333, 0.1667, 0.182], ["N", 0.5, 0.5, 0.182], ["N", 0.6667, 0.8333, 0.182], ["N", 0.5, 0.0, 0.182], ["N", 0.6667, 0.3333, 0.182], ["N", 0.8333, 0.6667, 0.182], ["N", 0.8333, 0.1667, 0.182], ["Ga", 0.0, 0.5, 0.2243], ["Ga", 0.1667, 0.8333, 0.2243], ["Ga", 0.0, 0.0, 0.2243], ["Ga", 0.1667, 0.3333, 0.2243], ["Ga", 0.3333, 0.6667, 0.2243], ["Ga", 0.3333, 0.1667, 0.2243], ["Ga", 0.5, 0.5, 0.2243], ["Ga", 0.6667, 0.8333, 0.2243], ["Ga", 0.5, 0.0, 0.2243], ["Ga", 0.6667, 0.3333, 0.2243], ["Ga", 0.8333, 0.6667, 0.2243], ["Ga", 0.8333, 0.1667, 0.2243], ["N", 0.1667, 0.6667, 0.2381], ["N", 0.3333, 1.0, 0.2381], ["N", 0.1667, 0.1667, 0.2381], ["N", 0.3333, 0.5, 0.2381], ["N", 0.5, 0.8333, 0.2381], ["N", 0.5, 0.3333, 0.2381], ["N", 0.6667, 0.6667, 0.2381], ["N", 0.8333, 1.0, 0.2381], ["N", 0.6667, 0.1667, 0.2381], ["N", 0.8333, 0.5, 0.2381], ["N", 0.0, 0.8333, 0.2381], ["N", 1.0, 0.3333, 0.2381], ["H", 0.3333, 1.0, 0.2601], ["H", 0.1667, 0.1667, 0.2601], ["H", 0.3333, 0.5, 0.2601], ["H", 0.5, 0.8333, 0.2601], ["H", 0.6667, 0.6667, 0.2601], ["H", 0.6667, 0.1667, 0.2601], ["H", 0.8333, 0.5, 0.2601], ["H", 0.0, 0.8333, 0.2601], ["H", 1.0, 0.3333, 0.2601], ["Zr", 0.9833, 0.7078, 0.8642], ["O", 0.0236, 0.5065, 0.9599], ["O", 0.7645, 0.0027, 0.8212], ["Al", 0.2096, 0.3355, 0.9208], ["O", 0.5583, 0.7379, 0.6967], ["N", 0.8581, 0.011, 0.6984], ["O", 0.008, 0.2588, 0.8612], ["Al", 0.3315, 0.3973, 0.6613], ["O", 0.3673, 0.4749, 0.8005], ["Al", 0.3674, 0.9737, 0.8619], ["O", 0.4297, 0.4104, 0.8466], ["Al", 0.826, 0.4457, 0.8284], ["Al", 0.173, 0.521, 0.9462], ["O", 0.472, 0.9908, 0.8286], ["O", 0.3853, 0.2807, 0.7697], ["N", 0.8354, 0.1677, 0.6469], ["Al", 0.1165, 0.9784, 0.828], ["O", 0.8291, 0.4066, 0.7904], ["O", 0.1834, 0.7227, 0.7886], ["Al", 0.1315, 0.8433, 0.7711], ["N", 0.0108, 0.8298, 0.694], ["Al", 0.65, 0.0742, 0.7567], ["Al", 0.3387, 0.8693, 0.6604], ["O", 0.806, 0.5095, 0.697], ["O", 0.6722, 0.8588, 0.6438], ["O", 0.9899, 0.2579, 0.803], ["Al", 0.8579, 0.1786, 0.7115], ["N", 0.4828, 0.5457, 0.6456], ["Al", 0.6744, 0.18, 0.6596], ["Al", 0.3658, 0.2475, 0.8617], ["O", 0.6186, 0.6472, 0.9075], ["O", 0.024, 0.0539, 0.8482], ["Zr", 0.5757, 0.8707, 0.8308], ["N", 0.6429, 0.2811, 0.9592], ["O", 0.7778, 0.7313, 0.7312], ["O", 0.8152, 0.1337, 0.9609], ["Al", 0.713, 0.8538, 0.7201], ["Al", 0.6725, 0.596, 0.7572], ["Al", 0.6488, 0.3119, 0.775], ["Al", 0.1536, 0.3955, 0.728], ["Al", 0.5829, 0.9367, 0.8958], ["O", 0.8239, 0.7089, 0.9593], ["O", 0.2192, 0.0951, 0.6902], ["N", 0.282, 0.612, 0.85], ["Zr", 0.3064, 0.1887, 0.7348], ["Al", 0.6567, 0.3278, 0.7158], ["O", 0.4767, 0.171, 0.8627], ["Al", 0.9141, 0.3091, 0.7777], ["Al", 0.0314, 0.0088, 0.6895], ["O", 0.1599, 0.2397, 0.7333], ["Al", 0.5215, 0.7133, 0.6593], ["N", 0.0544, 0.7077, 0.7401], ["N", 0.2561, 0.2268, 0.8939], ["O", 0.1641, 0.7055, 0.8977], ["N", 0.4817, 0.0557, 0.6503], ["Zr", 0.0645, 0.4549, 0.8724], ["Al", 0.5297, 0.3383, 0.9444], ["Al", 0.8984, 0.6769, 0.7176], ["Al", 0.4058, 0.552, 0.8359], ["O", 0.0928, 0.9358, 0.9139], ["O", 0.8532, 0.7129, 0.8958], ["O", 0.589, 0.6849, 0.84], ["O", 0.1777, 0.8464, 0.6427], ["Al", 0.6461, 0.654, 0.9465], ["N", 0.2166, 0.4992, 0.9078], ["Al", 0.1692, 0.8558, 0.7146], ["N", 0.5207, 0.485, 0.9589], ["Al", 0.3949, 0.3217, 0.8069], ["O", 0.4408, 0.8651, 0.8713], ["O", 0.8753, 0.6579, 0.6425], ["O", 0.8412, 0.9129, 0.9243], ["Al", 0.3838, 0.1529, 0.6716], ["O", 0.3773, 0.7399, 0.6465], ["Al", 0.2633, 0.0962, 0.9182], ["O", 0.5919, 0.1929, 0.7433], ["O", 0.9096, 0.7951, 0.8372], ["Al", 0.3229, 0.6878, 0.8895], ["Al", 0.9141, 0.0772, 0.9412], ["Al", 0.6846, 0.5478, 0.8884], ["O", 0.186, 0.3672, 0.9581], ["O", 0.6971, 0.344, 0.6449], ["O", 0.5949, 0.3835, 0.9065], ["O", 0.1616, 0.352, 0.6449], ["O", 0.6344, 0.9237, 0.7415], ["O", 0.7124, 0.6227, 0.7924], ["Al", 0.5782, 0.1692, 0.8235], ["Al", 0.1882, 0.841, 0.9205], ["O", 0.6976, 0.9042, 0.8756], ["Al", 0.7337, 0.6628, 0.8282], ["O", 0.6779, 0.4445, 0.7464], ["O", 0.3497, 0.2484, 0.6451], ["O", 0.2762, 0.1626, 0.8284], ["O", 0.3158, 0.6696, 0.9638], ["Al", 0.7595, 0.8113, 0.8944], ["O", 0.5186, 0.9748, 0.9622], ["N", 0.6621, 0.1121, 0.9085], ["O", 0.0094, 0.0194, 0.9632], ["O", 0.5176, 0.593, 0.7481], ["O", 0.318, 0.4527, 0.6968], ["O", 0.4659, 0.7849, 0.9163], ["O", 0.4712, 0.7548, 0.7968], ["O", 0.2342, 0.9799, 0.7435], ["O", 0.335, 0.9928, 0.9049], ["O", 0.8315, 0.1866, 0.7483], ["Al", 0.9672, 0.8619, 0.9429], ["O", 0.7314, 0.2267, 0.6956], ["O", 0.1253, 0.8282, 0.9569], ["O", 0.3455, 0.186, 0.9512], ["N", 0.9806, 0.9738, 0.6475], ["O", 0.0178, 0.3256, 0.6979], ["O", 0.0281, 0.1902, 0.9151], ["O", 0.0383, 0.4282, 0.7531], ["O", 0.5554, 0.3048, 0.8074], ["Al", 0.4055, 0.6078, 0.7746], ["Al", 0.138, 0.6117, 0.7559], ["Al", 0.838, 0.4992, 0.6603], ["Al", 0.012, 0.8226, 0.6552], ["Al", 0.0045, 0.3342, 0.6601], ["Al", 0.4785, 0.8042, 0.953], ["O", 0.3068, 0.8663, 0.6959], ["N", 0.187, 0.8645, 0.8459], ["Al", 0.8296, 0.9993, 0.6583], ["Al", 0.0711, 0.1575, 0.8795], ["O", 0.7388, 0.2696, 0.8438], ["N", 0.7486, 0.5306, 0.8522], ["Zr", 0.6942, 0.2817, 0.8867], ["Al", 0.9331, 0.1366, 0.8296], ["O", 0.4845, 0.2648, 0.6999], ["O", 0.9816, 0.4765, 0.6472], ["O", 0.8933, 0.4279, 0.8925], ["O", 0.6515, 0.1472, 0.7904], ["N", 0.2857, 0.5888, 0.7425], ["Al", 0.1922, 0.7008, 0.8275], ["N", 0.0128, 0.5611, 0.8397], ["Al", 0.661, 0.137, 0.9474], ["O", 0.6197, 0.7852, 0.9636], ["O", 0.0853, 0.9368, 0.7921], ["Al", 0.4228, 0.6042, 0.7182]]}, "structure_after_r2scan": {"lattice_angstrom": [[9.567, 5.524, 0.0], [-9.567, 5.524, 0.0], [0.0, 0.0, 46.318]], "sites_fractional": [["Ga", 0.0031, 0.5029, 0.6059], ["Ga", 0.1713, 0.8397, 0.6036], ["Ga", 0.0065, 0.0061, 0.6081], ["Ga", 0.17, 0.341, 0.6039], ["Ga", 0.3418, 0.6757, 0.6063], ["Ga", 0.3365, 0.1823, 0.6058], ["Ga", 0.505, 0.5112, 0.6077], ["Ga", 0.6721, 0.8419, 0.604], ["Ga", 0.499, 0.0125, 0.6079], ["Ga", 0.6706, 0.3392, 0.6045], ["Ga", 0.8394, 0.6719, 0.6046], ["Ga", 0.8362, 0.1678, 0.6056], ["N", 0.1707, 0.6697, 0.5928], ["N", 0.3356, 0.012, 0.5921], ["N", 0.1681, 0.1729, 0.5918], ["N", 0.3358, 0.5081, 0.5912], ["N", 0.5045, 0.8459, 0.5922], ["N", 0.5065, 0.3439, 0.5922], ["N", 0.6734, 0.674, 0.5921], ["N", 0.8402, 0.0052, 0.5914], ["N", 0.6688, 0.1706, 0.5923], ["N", 0.8382, 0.5042, 0.5915], ["N", 0.0044, 0.8391, 0.5915], ["N", 0.0009, 0.3372, 0.5917], ["Ga", 0.1674, 0.6663, 0.5499], ["Ga", 0.3346, 0.0023, 0.5498], ["Ga", 0.1662, 0.1666, 0.5498], ["Ga", 0.3339, 0.5013, 0.5496], ["Ga", 0.5005, 0.8354, 0.55], ["Ga", 0.5008, 0.3351, 0.5499], ["Ga", 0.6671, 0.667, 0.5498], ["Ga", 0.8349, 0.0007, 0.5497], ["Ga", 0.6665, 0.1662, 0.5499], ["Ga", 0.8341, 0.5005, 0.5494], ["Ga", 0.0002, 0.8346, 0.5496], ["Ga", 0.9999, 0.3336, 0.5495], ["N", 0.0, 0.5, 0.5359], ["N", 0.1667, 0.8333, 0.5359], ["N", 0.0, 0.0, 0.5359], ["N", 0.1667, 0.3333, 0.5359], ["N", 0.3333, 0.6667, 0.5359], ["N", 0.3333, 0.1667, 0.5359], ["N", 0.5, 0.5, 0.5359], ["N", 0.6667, 0.8333, 0.5359], ["N", 0.5, 0.0, 0.5359], ["N", 0.6667, 0.3333, 0.5359], ["N", 0.8333, 0.6667, 0.5359], ["N", 0.8333, 0.1667, 0.5359], ["Ga", 0.0, 0.5, 0.4936], ["Ga", 0.1667, 0.8333, 0.4936], ["Ga", 0.0, 0.0, 0.4936], ["Ga", 0.1667, 0.3333, 0.4936], ["Ga", 0.3333, 0.6667, 0.4936], ["Ga", 0.3333, 0.1667, 0.4936], ["Ga", 0.5, 0.5, 0.4936], ["Ga", 0.6667, 0.8333, 0.4936], ["Ga", 0.5, 0.0, 0.4936], ["Ga", 0.6667, 0.3333, 0.4936], ["Ga", 0.8333, 0.6667, 0.4936], ["Ga", 0.8333, 0.1667, 0.4936], ["N", 0.1667, 0.6667, 0.4798], ["N", 0.3333, 1.0, 0.4798], ["N", 0.1667, 0.1667, 0.4798], ["N", 0.3333, 0.5, 0.4798], ["N", 0.5, 0.8333, 0.4798], ["N", 0.5, 0.3333, 0.4798], ["N", 0.6667, 0.6667, 0.4798], ["N", 0.8333, 1.0, 0.4798], ["N", 0.6667, 0.1667, 0.4798], ["N", 0.8333, 0.5, 0.4798], ["N", 0.0, 0.8333, 0.4798], ["N", 1.0, 0.3333, 0.4798], ["Ga", 0.1667, 0.6667, 0.4375], ["Ga", 0.3333, 1.0, 0.4375], ["Ga", 0.1667, 0.1667, 0.4375], ["Ga", 0.3333, 0.5, 0.4375], ["Ga", 0.5, 0.8333, 0.4375], ["Ga", 0.5, 0.3333, 0.4375], ["Ga", 0.6667, 0.6667, 0.4375], ["Ga", 0.8333, 1.0, 0.4375], ["Ga", 0.6667, 0.1667, 0.4375], ["Ga", 0.8333, 0.5, 0.4375], ["Ga", 0.0, 0.8333, 0.4375], ["Ga", 1.0, 0.3333, 0.4375], ["N", 0.0, 0.5, 0.4237], ["N", 0.1667, 0.8333, 0.4237], ["N", 0.0, 0.0, 0.4237], ["N", 0.1667, 0.3333, 0.4237], ["N", 0.3333, 0.6667, 0.4237], ["N", 0.3333, 0.1667, 0.4237], ["N", 0.5, 0.5, 0.4237], ["N", 0.6667, 0.8333, 0.4237], ["N", 0.5, 0.0, 0.4237], ["N", 0.6667, 0.3333, 0.4237], ["N", 0.8333, 0.6667, 0.4237], ["N", 0.8333, 0.1667, 0.4237], ["Ga", 0.0, 0.5, 0.3815], ["Ga", 0.1667, 0.8333, 0.3815], ["Ga", 0.0, 0.0, 0.3815], ["Ga", 0.1667, 0.3333, 0.3815], ["Ga", 0.3333, 0.6667, 0.3815], ["Ga", 0.3333, 0.1667, 0.3815], ["Ga", 0.5, 0.5, 0.3815], ["Ga", 0.6667, 0.8333, 0.3815], ["Ga", 0.5, 0.0, 0.3815], ["Ga", 0.6667, 0.3333, 0.3815], ["Ga", 0.8333, 0.6667, 0.3815], ["Ga", 0.8333, 0.1667, 0.3815], ["N", 0.1667, 0.6667, 0.3676], ["N", 0.3333, 1.0, 0.3676], ["N", 0.1667, 0.1667, 0.3676], ["N", 0.3333, 0.5, 0.3676], ["N", 0.5, 0.8333, 0.3676], ["N", 0.5, 0.3333, 0.3676], ["N", 0.6667, 0.6667, 0.3676], ["N", 0.8333, 1.0, 0.3676], ["N", 0.6667, 0.1667, 0.3676], ["N", 0.8333, 0.5, 0.3676], ["N", 0.0, 0.8333, 0.3676], ["N", 1.0, 0.3333, 0.3676], ["H", 0.3333, 1.0, 0.3456], ["H", 0.1667, 0.1667, 0.3456], ["H", 0.3333, 0.5, 0.3456], ["H", 0.5, 0.8333, 0.3456], ["H", 0.6667, 0.6667, 0.3456], ["H", 0.6667, 0.1667, 0.3456], ["H", 0.8333, 0.5, 0.3456], ["H", 0.0, 0.8333, 0.3456], ["H", 1.0, 0.3333, 0.3456], ["Ga", 0.995, 0.4935, 0.998], ["Ga", 0.1569, 0.8231, 0.9978], ["Ga", 0.9988, 0.9971, 0.0027], ["Ga", 0.1669, 0.3295, 0.9986], ["Ga", 0.323, 0.6567, 0.0042], ["Ga", 0.3332, 0.1633, 0.9957], ["Ga", 0.497, 0.4882, 0.9987], ["Ga", 0.6598, 0.8214, 0.0027], ["Ga", 0.4981, 0.9948, 0.0019], ["Ga", 0.6625, 0.3227, 0.9978], ["Ga", 0.8271, 0.6614, 0.9992], ["Ga", 0.8305, 0.1587, 0.0011], ["N", 0.1584, 0.6622, 0.0146], ["N", 0.3268, 0.9937, 0.011], ["N", 0.1694, 0.165, 0.0126], ["N", 0.3312, 0.4929, 0.0141], ["N", 0.4939, 0.8254, 0.0152], ["N", 0.4949, 0.3213, 0.0138], ["N", 0.6624, 0.6575, 0.0149], ["N", 0.828, 0.9911, 0.0145], ["N", 0.6661, 0.1591, 0.0149], ["N", 0.8291, 0.4949, 0.0121], ["N", 0.9956, 0.8275, 0.0138], ["N", 0.9984, 0.3263, 0.0131], ["Ga", 0.1644, 0.6665, 0.0562], ["Ga", 0.3316, 0.9999, 0.0548], ["Ga", 0.169, 0.1681, 0.0554], ["Ga", 0.3337, 0.4982, 0.056], ["Ga", 0.4995, 0.8328, 0.0569], ["Ga", 0.4993, 0.3313, 0.0552], ["Ga", 0.6662, 0.6646, 0.0563], ["Ga", 0.8324, 0.9993, 0.0565], ["Ga", 0.667, 0.1668, 0.0563], ["Ga", 0.8326, 0.4992, 0.0548], ["Ga", 0.9992, 0.8316, 0.0558], ["Ga", 0.0005, 0.3331, 0.0554], ["N", 0.0, 0.5, 0.0699], ["N", 0.1667, 0.8333, 0.0699], ["N", 0.0, 0.0, 0.0699], ["N", 0.1667, 0.3333, 0.0699], ["N", 0.3333, 0.6667, 0.0699], ["N", 0.3333, 0.1667, 0.0699], ["N", 0.5, 0.5, 0.0699], ["N", 0.6667, 0.8333, 0.0699], ["N", 0.5, 0.0, 0.0699], ["N", 0.6667, 0.3333, 0.0699], ["N", 0.8333, 0.6667, 0.0699], ["N", 0.8333, 0.1667, 0.0699], ["Ga", 0.0, 0.5, 0.1121], ["Ga", 0.1667, 0.8333, 0.1121], ["Ga", 0.0, 0.0, 0.1121], ["Ga", 0.1667, 0.3333, 0.1121], ["Ga", 0.3333, 0.6667, 0.1121], ["Ga", 0.3333, 0.1667, 0.1121], ["Ga", 0.5, 0.5, 0.1121], ["Ga", 0.6667, 0.8333, 0.1121], ["Ga", 0.5, 0.0, 0.1121], ["Ga", 0.6667, 0.3333, 0.1121], ["Ga", 0.8333, 0.6667, 0.1121], ["Ga", 0.8333, 0.1667, 0.1121], ["N", 0.1667, 0.6667, 0.126], ["N", 0.3333, 1.0, 0.126], ["N", 0.1667, 0.1667, 0.126], ["N", 0.3333, 0.5, 0.126], ["N", 0.5, 0.8333, 0.126], ["N", 0.5, 0.3333, 0.126], ["N", 0.6667, 0.6667, 0.126], ["N", 0.8333, 1.0, 0.126], ["N", 0.6667, 0.1667, 0.126], ["N", 0.8333, 0.5, 0.126], ["N", 0.0, 0.8333, 0.126], ["N", 1.0, 0.3333, 0.126], ["Ga", 0.1667, 0.6667, 0.1682], ["Ga", 0.3333, 1.0, 0.1682], ["Ga", 0.1667, 0.1667, 0.1682], ["Ga", 0.3333, 0.5, 0.1682], ["Ga", 0.5, 0.8333, 0.1682], ["Ga", 0.5, 0.3333, 0.1682], ["Ga", 0.6667, 0.6667, 0.1682], ["Ga", 0.8333, 1.0, 0.1682], ["Ga", 0.6667, 0.1667, 0.1682], ["Ga", 0.8333, 0.5, 0.1682], ["Ga", 0.0, 0.8333, 0.1682], ["Ga", 1.0, 0.3333, 0.1682], ["N", 0.0, 0.5, 0.182], ["N", 0.1667, 0.8333, 0.182], ["N", 0.0, 0.0, 0.182], ["N", 0.1667, 0.3333, 0.182], ["N", 0.3333, 0.6667, 0.182], ["N", 0.3333, 0.1667, 0.182], ["N", 0.5, 0.5, 0.182], ["N", 0.6667, 0.8333, 0.182], ["N", 0.5, 0.0, 0.182], ["N", 0.6667, 0.3333, 0.182], ["N", 0.8333, 0.6667, 0.182], ["N", 0.8333, 0.1667, 0.182], ["Ga", 0.0, 0.5, 0.2243], ["Ga", 0.1667, 0.8333, 0.2243], ["Ga", 0.0, 0.0, 0.2243], ["Ga", 0.1667, 0.3333, 0.2243], ["Ga", 0.3333, 0.6667, 0.2243], ["Ga", 0.3333, 0.1667, 0.2243], ["Ga", 0.5, 0.5, 0.2243], ["Ga", 0.6667, 0.8333, 0.2243], ["Ga", 0.5, 0.0, 0.2243], ["Ga", 0.6667, 0.3333, 0.2243], ["Ga", 0.8333, 0.6667, 0.2243], ["Ga", 0.8333, 0.1667, 0.2243], ["N", 0.1667, 0.6667, 0.2381], ["N", 0.3333, 1.0, 0.2381], ["N", 0.1667, 0.1667, 0.2381], ["N", 0.3333, 0.5, 0.2381], ["N", 0.5, 0.8333, 0.2381], ["N", 0.5, 0.3333, 0.2381], ["N", 0.6667, 0.6667, 0.2381], ["N", 0.8333, 1.0, 0.2381], ["N", 0.6667, 0.1667, 0.2381], ["N", 0.8333, 0.5, 0.2381], ["N", 0.0, 0.8333, 0.2381], ["N", 1.0, 0.3333, 0.2381], ["H", 0.3333, 1.0, 0.2601], ["H", 0.1667, 0.1667, 0.2601], ["H", 0.3333, 0.5, 0.2601], ["H", 0.5, 0.8333, 0.2601], ["H", 0.6667, 0.6667, 0.2601], ["H", 0.6667, 0.1667, 0.2601], ["H", 0.8333, 0.5, 0.2601], ["H", 0.0, 0.8333, 0.2601], ["H", 1.0, 0.3333, 0.2601], ["Zr", 0.9763, 0.6777, 0.8653], ["O", 0.0221, 0.4961, 0.9599], ["O", 0.7559, 0.9755, 0.8211], ["Al", 0.2029, 0.3177, 0.9208], ["O", 0.5531, 0.7178, 0.6974], ["N", 0.8512, 0.9976, 0.6999], ["O", 0.0054, 0.2345, 0.8601], ["Al", 0.3306, 0.3859, 0.6612], ["O", 0.3597, 0.4421, 0.802], ["Al", 0.3583, 0.9513, 0.8548], ["O", 0.4291, 0.3948, 0.8504], ["Al", 0.825, 0.4225, 0.8282], ["Al", 0.1707, 0.509, 0.9458], ["O", 0.4657, 0.9668, 0.824], ["O", 0.3451, 0.2473, 0.7669], ["N", 0.8369, 0.1599, 0.6473], ["Al", 0.0894, 0.9342, 0.8273], ["O", 0.8259, 0.3862, 0.79], ["O", 0.1769, 0.6878, 0.7882], ["Al", 0.1329, 0.8136, 0.7711], ["N", 0.0134, 0.8306, 0.6974], ["Al", 0.6315, 0.0526, 0.7547], ["Al", 0.3372, 0.8567, 0.661], ["O", 0.8082, 0.5022, 0.6972], ["O", 0.6754, 0.8512, 0.6449], ["O", 0.9766, 0.2231, 0.8016], ["Al", 0.8529, 0.1651, 0.7109], ["N", 0.4825, 0.5358, 0.6462], ["Al", 0.6774, 0.1739, 0.6594], ["Al", 0.3544, 0.2241, 0.8616], ["O", 0.6042, 0.6323, 0.9075], ["O", 0.0083, 0.0203, 0.8491], ["Zr", 0.5696, 0.8454, 0.8319], ["N", 0.6364, 0.2723, 0.9593], ["O", 0.7733, 0.7167, 0.7319], ["O", 0.8097, 0.1248, 0.9605], ["Al", 0.707, 0.8393, 0.7205], ["Al", 0.6712, 0.5792, 0.7572], ["Al", 0.647, 0.2954, 0.7742], ["Al", 0.1548, 0.3605, 0.7257], ["Al", 0.5677, 0.9294, 0.8953], ["O", 0.8179, 0.7005, 0.9591], ["O", 0.2432, 0.0562, 0.6908], ["N", 0.2819, 0.5936, 0.8506], ["Zr", 0.3351, 0.1531, 0.7328], ["Al", 0.6615, 0.322, 0.7146], ["O", 0.4611, 0.1411, 0.8611], ["Al", 0.9031, 0.2801, 0.7771], ["Al", 0.0509, 0.0232, 0.6982], ["O", 0.1434, 0.177, 0.7222], ["Al", 0.5227, 0.7042, 0.6598], ["N", 0.0522, 0.6826, 0.7396], ["N", 0.2471, 0.2035, 0.8946], ["O", 0.1546, 0.6904, 0.8982], ["N", 0.4838, 0.0467, 0.6507], ["Zr", 0.0616, 0.4292, 0.8727], ["Al", 0.5249, 0.3307, 0.9438], ["Al", 0.8999, 0.6696, 0.7183], ["Al", 0.4071, 0.5323, 0.8366], ["O", 0.0843, 0.9165, 0.9138], ["O", 0.8305, 0.695, 0.8907], ["O", 0.5962, 0.6634, 0.8426], ["O", 0.1794, 0.8432, 0.6439], ["Al", 0.6402, 0.6445, 0.9458], ["N", 0.2131, 0.484, 0.9078], ["Al", 0.1725, 0.8349, 0.7143], ["N", 0.5195, 0.4769, 0.9595], ["Al", 0.3706, 0.2831, 0.8044], ["O", 0.43, 0.8545, 0.8701], ["O", 0.8825, 0.6605, 0.644], ["O", 0.8334, 0.8986, 0.9231], ["Al", 0.395, 0.1462, 0.6694], ["O", 0.3808, 0.7328, 0.6459], ["Al", 0.2584, 0.079, 0.9202], ["O", 0.5645, 0.1711, 0.7418], ["O", 0.9137, 0.7674, 0.8348], ["Al", 0.3143, 0.6733, 0.8891], ["Al", 0.9029, 0.0635, 0.9402], ["Al", 0.6562, 0.5291, 0.8844], ["O", 0.1817, 0.3553, 0.9581], ["O", 0.7, 0.3395, 0.645], ["O", 0.5848, 0.3704, 0.9053], ["O", 0.1631, 0.3478, 0.6447], ["O", 0.6173, 0.8997, 0.7417], ["O", 0.7075, 0.5975, 0.7924], ["Al", 0.5702, 0.1473, 0.8214], ["Al", 0.1821, 0.8247, 0.9223], ["O", 0.6793, 0.889, 0.8756], ["Al", 0.7354, 0.6388, 0.8279], ["O", 0.6763, 0.4263, 0.7463], ["O", 0.3444, 0.2365, 0.6452], ["O", 0.2606, 0.1404, 0.8286], ["O", 0.3119, 0.661, 0.9636], ["Al", 0.7433, 0.7951, 0.8935], ["O", 0.5183, 0.9673, 0.9626], ["N", 0.6572, 0.1055, 0.9079], ["O", 0.9987, 0.0082, 0.9629], ["O", 0.5123, 0.566, 0.7487], ["O", 0.3125, 0.4285, 0.6975], ["O", 0.4551, 0.7759, 0.9157], ["O", 0.4647, 0.713, 0.7997], ["O", 0.2524, 0.9506, 0.7447], ["O", 0.3359, 0.9776, 0.9132], ["O", 0.8115, 0.1682, 0.7467], ["Al", 0.9617, 0.8519, 0.9431], ["O", 0.7303, 0.2183, 0.6956], ["O", 0.113, 0.8145, 0.9582], ["O", 0.3382, 0.1814, 0.9525], ["N", 0.9891, 0.9771, 0.6486], ["O", 0.0155, 0.3079, 0.6974], ["O", 0.0206, 0.176, 0.9145], ["O", 0.0347, 0.3909, 0.7523], ["O", 0.5328, 0.2726, 0.8039], ["Al", 0.3967, 0.5729, 0.7755], ["Al", 0.1297, 0.577, 0.755], ["Al", 0.8415, 0.4972, 0.6604], ["Al", 0.0183, 0.8303, 0.6584], ["Al", 0.0049, 0.3264, 0.6599], ["Al", 0.4732, 0.7967, 0.9522], ["O", 0.2974, 0.8182, 0.6959], ["N", 0.1759, 0.8346, 0.8449], ["Al", 0.8359, 0.991, 0.6599], ["Al", 0.0633, 0.1309, 0.8797], ["O", 0.7264, 0.2452, 0.8425], ["N", 0.7435, 0.5027, 0.8517], ["Zr", 0.6877, 0.2729, 0.8854], ["Al", 0.9256, 0.1087, 0.8296], ["O", 0.4968, 0.2634, 0.6971], ["O", 0.9824, 0.47, 0.6475], ["O", 0.8899, 0.4071, 0.8919], ["O", 0.6485, 0.133, 0.7882], ["N", 0.2798, 0.5545, 0.7434], ["Al", 0.1843, 0.6699, 0.8272], ["N", 0.0086, 0.5331, 0.8401], ["Al", 0.6556, 0.1299, 0.9466], ["O", 0.6134, 0.776, 0.9632], ["O", 0.0833, 0.9099, 0.7905], ["Al", 0.4199, 0.5819, 0.7189]]}, "definitions": "The barrier for holes is the channel's valence edge less the insulator's, and that for electrons is the insulator's conduction edge less the channel's. By our own rule, the glass's valence edge passes over one filled level for every 20 anions, which in oxides usually puts it 0.2 to 0.7 eV under the highest, and with nitrogen can put it further. Its conduction edge passes over up to as many empty levels that are spread over fewer than ten atoms.", "run_times": ["r²SCAN and HSE06 on the channel's crystal (4 atoms): 11 s on 16 vCPUs (Intel Xeon).", "melt, quench and vibrations of the glass with PET-MAD, 6 runs (123 atoms): 1,452 to 2,868 s each on 4 vCPUs (AMD EPYC, Intel Xeon).", "r²SCAN relaxation of the glass in the DFT code, 6 runs (123 atoms): 143 to 448 s each on 16 vCPUs (AMD EPYC, Intel Xeon).", "levels of the glass in the DFT code, once with HSE06 and twice with dielectric-dependent PBE0, 6 runs (123 atoms): 158 to 233 s each on 16 vCPUs (AMD EPYC, Intel Xeon).", "melt and quench of the insulator on the channel with PET-MAD, 10 runs (306 atoms): 778 to 1,897 s each on 16 vCPUs (AMD EPYC, Intel Xeon).", "r²SCAN relaxation of the stack in the DFT code, 10 runs (396 atoms): 290 to 830 s each on 16 vCPUs (AMD EPYC)."]}